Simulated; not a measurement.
{"formula": "Er3BeCrS7", "space_group": "P6_3", "property": "phonon spectrum", "method": {"name": "harmonic phonons by finite displacements in r²SCAN", "program": "Our DFT code for the forces and phonopy 4.13 for the interpolation, with our own scripts for the force constants and sums", "known_error": "In our tests of r²SCAN on magnetic insulators, mostly with a U, the highest optical frequency at Γ, without any longitudinal shift, was typically 1% from the measured one and at worst 35% (17 crystals), and the entropy, which lacks the spins' part, up to 22% too low (4)."}, "notes": ["The force constants are from frozen waves at 4 distinct wavevectors, on a superlattice that is at least 11 Å across.", "The LO–TO splitting is from Born charges and ε∞ found by perturbation theory in our DFT code with PBEsol+U, on the crystal as relaxed in PBEsol+U, with a U of 2.8 eV on Cr, so the longitudinal modes and the highest frequency are less sure than the rest.", "The optical frequencies at Γ are without the shift of the longitudinal modes.", "The sums over the modes are given whether or not the crystal survives to each temperature, and leave out anharmonicity, thermal expansion and the spins' part.", "The sums also lack the part of the 4f electrons that are held in the core.", "An instability between the calculated wavevectors could be missed, as could a weak one to a uniform strain.", "The Debye temperature is that of a Debye spectrum with the same mean frequency, and can lie far from the usual one, which rests on the sound waves.", "The dispersion's lines are in the reciprocal axes of the conventional cell, and run from Γ up to the wave that doubles the primitive cell. A point with * is interpolated, which is least sure for the lowest branches, and can make a real mode imaginary. At ζ = 0 the longitudinal modes have their shift for that direction.", "Our tests of these vibrations against measurement had no crystal with a partly filled 4f shell in the core.", "The remaining notes are on the crystal's structure and ground state.", "Er is calculated as trivalent, with its 4f electrons held in the core, so their moment and levels are left out. Its PAW file is pslibrary's, regenerated with an added f projector that was set by agreement with VASP.", "r²SCAN can choose the wrong magnetic order, or give one to a crystal that really has none."], "caution": "The crystal's structure or ground state is in some doubt; see the notes after the results.", "structure": {"cell": {"a": 9.484, "c": 5.999}, "sites": [["Er", "6c", 0.1549, 0.3958, 0], ["Be", "2b", "1/3", "2/3", 0.4129], ["Cr", "2a", 0, 0, 0.3344], ["S", "2b", "1/3", "2/3", 0.764], ["S", "6c", 0.099, 0.2291, 0.5907], ["S", "6c", 0.0999, 0.5791, 0.2767]], "relaxed_in": "r²SCAN", "starting_structure": "a calculated one from the Materials Project"}, "values": {"has_imaginary_modes": false, "highest_frequency_cm-1": 560, "optical_frequencies_at_gamma_cm-1": [56, 61, 73, 73, 79, 79, 81, 81, 88, 88, 90, 93, 104, 104, 129, 134, 134, 148, 167, 169, 169, 179, 179, 181, 188, 188, 197, 207, 221, 221, 221, 225, 225, 228, 233, 233, 242, 242, 247, 257, 257, 257, 257, 270, 270, 275, 278, 278, 292, 292, 299, 299, 304, 304, 307, 321, 327, 334, 338, 340, 351, 355, 355, 509, 509, 527, 527, 536, 546], "highest_longitudinal_frequency_at_gamma_cm-1": 551, "frequencies_at_zone_boundary_cm-1": {"M": [44, 46, 52, 52, 58, 64, 70, 74, 75, 79, 84, 85, 94, 94, 97, 98, 107, 113, 134, 135, 151, 166, 169, 178, 184, 186, 187, 190, 198, 202, 205, 208, 216, 217, 223, 228, 229, 233, 234, 243, 245, 246, 258, 260, 262, 263, 266, 268, 276, 279, 284, 286, 288, 294, 296, 305, 315, 325, 328, 335, 335, 337, 343, 343, 353, 354, 510, 521, 527, 528, 539, 543], "L": [58, 58, 64, 64, 65, 65, 72, 72, 76, 76, 90, 90, 98, 98, 105, 105, 113, 113, 139, 139, 152, 152, 164, 164, 171, 171, 176, 176, 194, 194, 205, 205, 222, 222, 227, 227, 234, 234, 236, 236, 249, 249, 261, 261, 263, 263, 268, 268, 277, 277, 294, 294, 300, 300, 314, 314, 320, 320, 321, 321, 328, 328, 337, 337, 353, 353, 519, 519, 520, 520, 558, 558], "A": [58, 58, 61, 61, 62, 62, 70, 70, 74, 74, 97, 97, 97, 97, 107, 107, 118, 118, 138, 138, 148, 148, 164, 164, 173, 173, 180, 180, 181, 181, 216, 216, 222, 222, 230, 230, 234, 234, 236, 236, 240, 240, 262, 262, 262, 262, 267, 267, 275, 275, 300, 300, 304, 304, 309, 309, 319, 319, 321, 321, 326, 326, 342, 342, 353, 353, 519, 519, 519, 519, 560, 560]}, "dispersion_cm-1": {"(ζ, 0, 0)": {"ζ = 0": [0, 0, 0, 56, 61, 73, 73, 79, 80, 81, 81, 88, 90, 90, 93, 104, 104, 129, 134, 141, 149, 167, 169, 179, 179, 181, 188, 188, 194, 197, 207, 221, 221, 221, 225, 227, 227, 233, 233, 242, 245, 247, 257, 257, 257, 257, 270, 275, 277, 278, 278, 292, 292, 299, 299, 303, 307, 318, 321, 327, 334, 338, 340, 351, 355, 356, 509, 521, 527, 527, 536, 546], "ζ = 1/4*": [27, 29, 39, 57, 60, 69, 71, 74, 76, 80, 83, 87, 91, 92, 98, 100, 101, 126, 134, 135, 152, 166, 169, 178, 183, 185, 188, 189, 195, 197, 208, 215, 218, 219, 224, 227, 231, 231, 235, 244, 244, 245, 257, 257, 260, 262, 267, 273, 276, 279, 280, 287, 291, 296, 298, 305, 312, 321, 324, 330, 335, 338, 340, 349, 354, 355, 510, 521, 527, 528, 537, 545], "ζ = 1/2": [44, 46, 52, 52, 58, 64, 70, 74, 75, 79, 84, 85, 94, 94, 97, 98, 107, 113, 134, 135, 151, 166, 169, 178, 184, 186, 187, 190, 198, 202, 205, 208, 216, 217, 223, 228, 229, 233, 234, 243, 245, 246, 258, 260, 262, 263, 266, 268, 276, 279, 284, 286, 288, 294, 296, 305, 315, 325, 328, 335, 335, 337, 343, 343, 353, 354, 510, 521, 527, 528, 539, 543]}, "(ζ, ζ, 0)": {"ζ = 0": [0, 0, 0, 56, 61, 73, 73, 79, 80, 81, 81, 88, 90, 90, 93, 104, 104, 129, 134, 141, 149, 167, 169, 179, 179, 181, 188, 188, 194, 197, 207, 221, 221, 221, 225, 227, 227, 233, 233, 242, 245, 247, 257, 257, 257, 257, 270, 275, 277, 278, 278, 292, 292, 299, 299, 303, 307, 318, 321, 327, 334, 338, 340, 351, 355, 356, 509, 521, 527, 527, 536, 546], "ζ = 1/3*": [47, 51, 51, 56, 59, 59, 68, 68, 78, 83, 84, 84, 94, 95, 95, 97, 114, 114, 121, 146, 146, 164, 167, 184, 184, 186, 186, 197, 198, 198, 201, 209, 218, 218, 218, 229, 229, 232, 232, 244, 244, 246, 260, 260, 262, 265, 265, 267, 276, 282, 282, 286, 286, 289, 305, 305, 312, 325, 331, 331, 336, 340, 342, 342, 354, 354, 511, 523, 523, 530, 541, 541], "ζ = 1/2": [44, 46, 52, 52, 58, 64, 70, 74, 75, 79, 84, 85, 94, 94, 97, 98, 107, 113, 134, 135, 151, 166, 169, 178, 184, 186, 187, 190, 198, 202, 205, 208, 216, 217, 223, 228, 229, 233, 234, 243, 245, 246, 258, 260, 262, 263, 266, 268, 276, 279, 284, 286, 288, 294, 296, 305, 315, 325, 328, 335, 335, 337, 343, 343, 353, 354, 510, 521, 527, 528, 539, 543]}, "(0, 0, ζ)": {"ζ = 0": [0, 0, 0, 56, 61, 73, 73, 79, 79, 81, 81, 88, 88, 90, 96, 104, 104, 129, 134, 134, 149, 169, 169, 169, 179, 179, 181, 188, 188, 207, 208, 221, 221, 221, 225, 225, 233, 233, 234, 242, 242, 247, 257, 257, 257, 257, 270, 270, 278, 278, 292, 292, 299, 299, 302, 303, 303, 307, 322, 327, 336, 338, 349, 351, 355, 355, 509, 509, 527, 527, 546, 551], "ζ = 1/4*": [37, 39, 57, 61, 65, 66, 71, 73, 75, 76, 79, 92, 92, 97, 103, 105, 118, 124, 130, 136, 141, 164, 170, 171, 174, 174, 177, 180, 183, 197, 212, 218, 222, 224, 227, 227, 232, 235, 235, 240, 243, 245, 256, 257, 261, 264, 265, 274, 274, 277, 292, 298, 300, 304, 304, 307, 309, 310, 318, 321, 336, 343, 344, 348, 351, 353, 513, 513, 525, 525, 553, 556], "ζ = 1/2": [58, 58, 61, 61, 62, 62, 70, 70, 74, 74, 97, 97, 97, 97, 107, 107, 118, 118, 138, 138, 148, 148, 164, 164, 173, 173, 180, 180, 181, 181, 216, 216, 222, 222, 230, 230, 234, 234, 236, 236, 240, 240, 262, 262, 262, 262, 267, 267, 275, 275, 300, 300, 304, 304, 309, 309, 319, 319, 321, 321, 326, 326, 342, 342, 353, 353, 519, 519, 519, 519, 560, 560]}}, "density_of_states": {"bin_width_cm-1": 40, "percent_of_modes": [1, 13, 11, 6, 11, 13, 14, 11, 12, 0, 0, 0, 3, 6]}, "mean_frequency_cm-1": 231, "mean_frequency_by_element_cm-1": {"Er": 99, "Be": 484, "Cr": 233, "S": 252}, "debye_temperature_of_the_mean_frequency_K": 444, "widest_gap_cm-1": 153, "branch_groups": [{"branches": 66, "range_cm-1": [0, 356], "kinetic_energy_percent": {"S": 62, "Er": 27}}, {"branches": 6, "range_cm-1": [509, 560], "kinetic_energy_percent": {"Be": 85, "S": 14}}], "zero_point_energy_meV_per_atom": 43.0, "vibrational_free_energy_meV_per_atom": {"50 K": 43, "100 K": 40, "200 K": 25, "298 K": 0, "600 K": -116, "1000 K": -328}, "vibrational_entropy_J_per_K_mol_atoms": {"50 K": 2.8, "100 K": 8.7, "200 K": 19.8, "298 K": 28.1, "600 K": 44.4, "1000 K": 56.9}, "isochoric_heat_capacity_J_per_K_mol_atoms": {"50 K": 5.3, "100 K": 12.2, "200 K": 19.4, "298 K": 22.1, "600 K": 24.1, "1000 K": 24.6}, "isochoric_specific_heat_at_298_K_J_per_g_K": 0.336, "mean_on_site_force_constant_N_per_m": {"Er": 125, "Be": 132, "Cr": 188, "S": 132}, "rms_displacement_along_one_axis_at_298_K_Å": {"Er": 0.088, "Be": 0.094, "Cr": 0.075, "S": 0.085}, "rms_displacement_along_one_axis_at_0_K_Å": {"Er": 0.035, "Be": 0.067, "Cr": 0.041, "S": 0.049}, "rms_displacement_by_axis_at_298_K_Å": {"Er": {"c": 0.087, "perpendicular to c": 0.089}, "Be": {"c": 0.086, "perpendicular to c": 0.097}, "Cr": {"c": 0.073, "perpendicular to c": 0.075}, "S": {"c": 0.081, "perpendicular to c": 0.087}}}, "ground_state": {"method": "r²SCAN", "program": "our DFT code", "energy_above_hull_meV_per_atom": 55, "magnetic_order_without_4f_moments": "antiferromagnetic"}, "notes_on_the_results": {"notes": ["The zone's boundary is listed only where a wave doubles the cell. The softest mode there has 80% of its kinetic energy on Er and 16% on S, and moves the atoms mostly perpendicular to c. Er moves furthest.", "The forces are those of its calculated antiferromagnetic order at 0 K.", "The remaining notes are on the crystal's structure and ground state.", "Without a U, the gap in r²SCAN of a compound with moments on an open d shell can be several times too narrow."]}, "run_times": {"this_property": ["Our DFT code, r²SCAN single point, 109 runs (spin-polarised): from 33 s (24 atoms, 72 k-points) to 7.9 min (48 atoms, 36 k-points) on 16 vCPUs, summing to 3.8 h.", "Our DFT code, PBEsol+U single point (24 atoms, 36 k-points, spin-polarised): 67 s on 4 vCPUs (AMD EPYC).", "Our DFT code, PBEsol+U single point (24 atoms, 112 k-points, spin-polarised): 30 s on 16 vCPUs (AMD EPYC).", "Our DFT code, PBEsol+U relaxation (24 atoms, 36 k-points, spin-polarised, 8 steps): 2.1 min on 16 vCPUs (AMD EPYC).", "Our DFT code, PBEsol+U single point with band energies, 3 runs (24 atoms, 112 k-points, spin-polarised): from 36 s (bands at 9 k-points) to 75 s (bands at 59 k-points) on 16 vCPUs (AMD EPYC), summing to 2.5 min.", "Our DFT code, PBEsol+U DFPT permittivity and Born charges with their ground state (24 atoms, 96 k-points, 288-point k-mesh for the field's response in a reduced basis, spin-polarised): 14 min on 32 vCPUs (AMD EPYC).", "phonopy, phonon spectrum and thermal properties from given force constants (24 atoms): 5 s on 4 vCPUs (AMD EPYC).", "phonopy, phonon density of states from given force constants (24 atoms): 4 s on 4 vCPUs (AMD EPYC).", "phonopy, phonon dispersion from given force constants (24 atoms): 2 s on 4 vCPUs (AMD EPYC).", "Together these used 70 vCPU-hours."]}}